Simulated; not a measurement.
{"formula": "NbFeGa", "space_group": "Imma", "property": "orbital make-up of the electronic states", "method": {"name": "r²SCAN, with Löwdin's projections of the states", "program": "our DFT code", "known_error": "In our tests on 61 crystals, our DFT code and VASP agreed within 0.05 eV on a centre and 1 point on a share nine times in ten, but another choice of orbitals often changes a share by 10 to 60% of itself, and typically moves a centre by 0.1 eV, or by 0.3 for an early metal's d and 0.7 for a metal's p."}, "notes": ["Our DFT code projects the states on free atoms' orbitals, made orthogonal by Löwdin's method, and our own script averages over energy, so counts and shares are approximate.", "A shell's centre is the mean energy of the middle 80% of its filled states, over all its element's atoms, and its marks are the means around their 10% and 90% points. Its count includes its share of the bonds, so a formally empty shell has one too.", "Energies are from the Fermi level, and states are counted down to −12 eV, or −17 for Nb 4d, Ga 4s and Ga 4p. A shell may have gaps between its marks, so its centre is a mean and needn't be a level. Weight in a distant band can pull a mark far out, and the centre too.", "Densities of states are of both spins, and are converged to about 5%, except beside narrow peaks and in dips. Those at the Fermi level are averaged over about 0.1 eV, so beside a steep edge they take in its tail.", "The rest of the states lies in shells that aren't named, such as most elements' outer s, or in no orbital, as between the atoms. Most metals' empty p shells aren't projected on, so their neighbours' counts and shares take in part of that weight.", "The remaining notes are on the crystal's structure and ground state.", "r²SCAN puts the magnetic metals Cr, Fe and Co too low in energy beside many of their compounds, so one that has been made can seem unstable, most of all where that element is among its competing phases.", "r²SCAN can give a metal moments that are too large, or that the real one lacks, and can choose the wrong order."], "values": {"filled_shells": {"Nb 4d": {"electrons_per_atom": 4.3, "centre_eV": -1.83, "lower_mark_eV": -4.9, "upper_mark_eV": -0.4}, "Fe 3d": {"electrons_per_atom": 6.7, "centre_eV": -2.47, "lower_mark_eV": -4.2, "upper_mark_eV": -0.7}, "Ga 4s": {"electrons_per_atom": 1.0, "centre_eV": -7.43, "lower_mark_eV": -9.7, "upper_mark_eV": -2.7}, "Ga 4p": {"electrons_per_atom": 2.5, "centre_eV": -3.51, "lower_mark_eV": -7.3, "upper_mark_eV": -1.1}}, "states_at_the_fermi_level_per_eV_per_atom": 0.54, "mean_states_per_eV_per_atom_in_ranges_from_the_fermi_level": {"−1.5 to 0 eV": 1.02, "−0.3 to 0 eV": 0.73, "0 to 0.3 eV": 0.44, "0 to 1.5 eV": 0.57}, "shares_at_the_fermi_level_percent": {"Fe 3d": 44, "Nb 4d": 43, "Ga 4p": 6, "Ga 4s": 1, "the rest": 6}, "states_at_the_fermi_level_per_eV_per_atom_of_its_element": {"Nb 4d": 0.71, "Fe 3d": 0.71, "Ga 4s": 0.011, "Ga 4p": 0.1}}, "structure": {"cell": {"a": 4.879, "b": 5.056, "c": 7.01}, "sites": [["Nb", "4e", 0, 0.25, 0.6264], ["Fe", "4c", 0.25, 0.25, 0.25], ["Ga", "4a", 0, 0, 0]], "relaxed_in": "r²SCAN", "starting_structure": "a calculated one from the Alexandria database"}, "ground_state": {"method": "r²SCAN", "program": "our DFT code", "energy_above_hull_meV_per_atom": 22, "magnetic_order": "ferromagnetic"}, "notes_on_the_results": {"notes": ["Within 1.5 eV of the Fermi level the density of states, per eV and atom and averaged over about 0.1 eV, is highest (1.26) at −1.40 eV. Within 1.5 eV of the Fermi level it is lowest (0.41) at +0.20 eV."]}, "run_times": {"this_property": ["Our DFT code, r²SCAN single point with density of states (6 atoms, 9×9×9 k-mesh, 16×16×16 k-mesh for the density of states, spin-polarised): 38 s on 16 vCPUs (AMD EPYC)."]}}